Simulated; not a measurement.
{"formula": "Rb4TlSbCl12", "space_group": "P4/mmm", "property": "Bader charges", "method": {"name": "r²SCAN+rVV10, with Bader's analysis of the density", "program": "our DFT code", "known_error": "In our tests on over 100 crystals, our DFT code's and VASP's mean charges of an element differed by 0.01 e in the median, and by about 0.3 e at most, in perchlorates, where our DFT code's match a calculation with all the electrons."}, "notes": ["Sites are numbered by element in the order of the structure's list, and are given only where an element's atoms differ by 0.05 e or more.", "A Bader charge is not an oxidation state: in a salt it's usually smaller, and in an alloy it also counts how the atoms share the space.", "Our own script averages the atoms' charges, and gives any maximum of the density on a bond between two like atoms of a non-metal or metalloid to those atoms.", "The values leave out spin–orbit coupling."], "caution": "The crystal's structure or ground state is in some doubt; see the notes after the results.", "values": {"mean_charges_e": {"Rb": 0.88, "Tl": 1.37, "Sb": 2.33, "Cl": -0.6}, "charges_of_unlike_sites_e": {"Cl1": -0.67, "Cl2": -0.54, "Cl3": -0.65, "Cl4": -0.55}, "mean_basin_volumes_Å3": {"Rb": 27.9, "Tl": 17.1, "Sb": 12.2, "Cl": 31.0}}, "structure": {"cell": {"a": 7.163, "c": 9.98}, "sites": [["Rb", "4i", 0, 0.5, 0.225], ["Tl", "1a", 0, 0, 0], ["Sb", "1d", 0.5, 0.5, 0.5], ["Cl", "2g", 0, 0, 0.2618], ["Cl", "2h", 0.5, 0.5, 0.2608], ["Cl", "4j", 0.2547, 0.2547, 0], ["Cl", "4k", 0.2637, 0.2637, 0.5]], "relaxed_in": "r²SCAN+rVV10", "starting_structure": "a calculated one from the Materials Project"}, "ground_state": {"method": "r²SCAN+rVV10", "program": "our DFT code", "energy_above_hull_meV_per_atom": 0, "magnetic_order": "none"}, "notes_on_the_results": {"notes": ["The remaining notes are on the crystal's structure and ground state.", "At its size, the gap in r²SCAN+rVV10 is typically 20 to 40% too narrow, by our tests, and can be under half the real one."]}, "run_times": {"this_property": ["Our DFT code, r²SCAN+rVV10 single point with Bader charges (18 atoms, 72 k-points): 49 s on 4 vCPUs (Intel Xeon)."]}}